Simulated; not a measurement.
{"formula": "Sc2V2O7", "space_group": "Fd-3m", "property": "surface energy and band edges", "of": {"face": "(1 1 0)", "terminations": ["2 O, with ScV at 0.26 Å beneath it as cut", "ScVO3, with 2 O at 1.45 Å beneath it as cut"]}, "method": {"name": "r²SCAN+U (U = 1 eV on V) on a slab", "program": "dft"}, "notes": ["The cut breaks 12.0 Sc–O (2.10 to 2.33 Å) and 9.0 V–O (1.91 Å) bonds per nm², for the two new faces together.", "The slab's two sides differ, so its energy and stress are their means, and any pair of numbers is in the order of the terminations.", "In the slab's middle, the orbitals that have a U started from the crystal's own filling. Near its faces they went on from a thinner slab's, which had started from that too. The free atoms were slightly shaken. The outer ions' other fillings weren't searched, and one may lie lower.", "The slab is bare and stoichiometric. A learned potential (PET-OMat) chose its cut and starting positions, from which r²SCAN+U relaxed it, with its middle held.", "The remaining notes are on the crystal's structure and ground state.", "r²SCAN+U can choose the wrong magnetic order, or give one to a crystal that really has none.", "A U can give moments to a compound with one d electron that really has none, as it does the metal SrVO₃, and VO₂, whose ions really pair."], "caution": "Some of these results are doubtful; see the notes after them.", "structure": {"origin_choice": 2, "cell": {"a": 9.694}, "sites": [["Sc", "16c", 0, 0, 0], ["V", "16d", 0.5, 0.5, 0.5], ["O", "8a", 0.125, 0.125, 0.125], ["O", "48f", 0.4128, 0.125, 0.125]], "relaxed_in": "r²SCAN+U (U = 1 eV on V)", "starting_structure": "a calculated one from the Alexandria database", "slab": {"atoms": 110, "thickness_A": 17.1, "surface_cell": {"a": 6.85, "b": 9.69, "gamma": 90.0}}}, "values": {"mean_surface_energy_J_per_m2": null, "ionisation_energy_eV": null, "electron_affinity_eV": null}, "ground_state": {"method": "r²SCAN+U", "program": "dft", "energy_above_hull_meV_per_atom": 56, "magnetic_order": "ferromagnetic"}, "notes_on_the_results": {"notes": ["Those differ slightly, which adds to the error of any difference between the runs, and can by itself fail a check.", "The slab, or the cell that it's set against, may not have kept the crystal's state of spins and orbitals, since the slab has under a quarter of that cell's gap. So its figures are unreliable, and none is given as a value.", "The remaining notes are on the crystal's structure and ground state.", "Another structure of this formula, one from the Materials Project in space group C2/m, lies 38 meV per atom below the crystal.", "The gap depends on the magnetic order: on the k-points of the final runs in r²SCAN+U, an order with opposed spins at +5.1 meV per V has a gap about 0.4 eV wider than the given order's."], "on_the_method": {"known_error": "None applies, since it gives no value."}}, "run_times": {"this_property": ["The learned potential PET-OMat, first guess at the structure, which DFT may not use (22 atoms): 8 s on 4 vCPUs (Intel Xeon).", "The learned potential PET-OMat, screening and relaxations of candidate slabs, 6 runs: from 2.8 min (at most 96 atoms, 1 face) to 13 min (at most 200 atoms, 4 faces) on 16 vCPUs (AMD EPYC), summing to 42 min.", "r²SCAN+U single point, with its SCF unconverged (66 atoms, 25 k-points, spin-polarised, cell with vacuum): 29 min on 16 vCPUs (AMD EPYC).", "r²SCAN+U single point, with its SCF unconverged (66 atoms, 64 k-points, spin-polarised, cell with vacuum): 36 min on 32 vCPUs (AMD EPYC).", "r²SCAN+U single point, 5 runs (spin-polarised, cell with vacuum): from 20 min (66 atoms, 64 k-points) to 2.5 h (110 atoms, 48 k-points) on 32 vCPUs, summing to 5.3 h.", "r²SCAN+U single point, 4 runs (22 atoms, spin-polarised): from 44 s (150 k-points) to 86 s (180 k-points) on 4 vCPUs (AMD EPYC), summing to 3.8 min.", "r²SCAN+U single point, 16 runs (spin-polarised): from 48 s (22 atoms, 160 k-points) to 41 min (176 atoms, 10 k-points, cell with vacuum) on 16 vCPUs, summing to 2.5 h.", "r²SCAN+U single point, 7 runs (spin-polarised, cell with vacuum): from 9.4 min (132 atoms, 40 k-points) to 51 min (176 atoms, 32 k-points) on 32 vCPUs (AMD EPYC), summing to 3.4 h.", "r²SCAN+U single point, out of memory (66 atoms, 64 k-points, spin-polarised, cell with vacuum): 12 s on 16 vCPUs (AMD EPYC).", "r²SCAN+U relaxation in a fixed cell, 9 runs (spin-polarised): from 98 s (22 atoms, 175 k-points, 6 steps) to 29 min (132 atoms, 8 k-points, cell with vacuum, 29 steps) on 16 vCPUs (AMD EPYC), summing to 1.9 h.", "r²SCAN+U relaxation in a fixed cell (132 atoms, 24 k-points, spin-polarised, cell with vacuum, 6 steps): 12 min on 32 vCPUs (AMD EPYC).", "r²SCAN+U single point with band energies, 2 runs (22 atoms, bands at 1 k-point, spin-polarised): 10 s (3×3×3 k-mesh) and 14 s (5×5×5 k-mesh) on 4 vCPUs (AMD EPYC).", "HSE06 single point with band energies (22 atoms, 3×3×3 k-mesh, bands at 1 k-point, spin-polarised): 13 s on 16 vCPUs (AMD EPYC).", "Together these used 392 vCPU-hours.", "These runs were for 8 cuts of its faces together."]}}